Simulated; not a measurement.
{"series": "S on Si's site in different crystals", "what_changes": "the host, in order of its band gap", "about": "These values are gathered from the members' own records, and the series may have further members that aren't given here. A pair of members is compared in the methods that have both. The methods disagree on it if two put it in opposite orders, each by more than any stated margin, and it's otherwise too close to tell if one is within that margin. Signs are counted likewise. A percentage is null where the mean size is within the margin. Agreement between methods doesn't show that they're right.", "quantities": [{"quantity": "the donor level, at which it stops being positive, in eV below the conduction-band bottom", "methods_and_checks": ["Each member is one guest atom in a supercell at one k-point, corrected for the cell's size, and usually by a larger cell in r²SCAN, which in narrow gaps has four. With VASP its structures were searched for in PBEsol and relaxed in r²SCAN, with rVV10 where that is named. The hybrids HSE06 and DD-RSH-CAM, in our DFT code, start mainly from those and from each other's, and r²SCAN's levels are set against HSE06's band edges, so the three aren't independent. Spin–orbit coupling is left out. Where an element has several sites, members may be on different ones. A value that isn't settled is left out, and the members' own records have further doubts. On 104 measured levels r²SCAN was 14% of the gap off on average, which passed our mark. It missed on 3d metals on a site and in Ge. On 105 measured levels HSE06 was 13% of the gap off on average, which passed our mark. It missed on 3d metals on a site, on interstitials and in Ge. On 98 measured levels DD-RSH-CAM was 16% of the gap off on average, which passed our mark. It missed on 3d metals on a site, on interstitials, in Ge, on single acceptors, on interstitial hydrogen and on 3d metals. The tests of the method as it's run here weren't blind: the calculation, and our rules for which values count, were refined after results on those cases had been seen, though nothing was fitted to them. In earlier blind tests against measurement, all three passed our mark on hydrogen and missed it on single donors, and r²SCAN passed it on 3d metals and missed it on single acceptors. A level in the gap is never negative, so the tally of signs says nothing here."], "members": [{"member": "MoSi2 (P6_222)", "note": "It is (+2/0) in HSE06 and DD-RSH-CAM.", "r²SCAN": 0.3, "HSE06": 0.38, "DD-RSH-CAM": 0.28}, {"member": "RuSi (P2_13)", "note": "A hydrogen-like model gives it in r²SCAN. It isn't settled in HSE06 and DD-RSH-CAM.", "r²SCAN": 0.01}, {"member": "Si (Fd-3m)", "r²SCAN": 0.31, "HSE06": 0.3, "DD-RSH-CAM": 0.33}], "agreement": {"margin": 0.05, "all methods": {"on_each_member's_sign": {"agree": 2, "disagree": 0}, "on_each_pair's_order": {"agree": 0, "disagree": 0, "too_close_to_tell": 1}}, "HSE06 against r²SCAN": {"on_each_member's_sign": {"agree": 2, "disagree": 0}, "on_each_pair's_order": {"agree": 0, "disagree": 0, "too_close_to_tell": 1}, "mean_difference": 0.035, "mean_absolute_difference_as_percent_of_the_mean_size": 14.8, "mean_absolute_difference_in_changes_between_members_as_percent_of_their_mean_size": null}, "DD-RSH-CAM against r²SCAN": {"on_each_member's_sign": {"agree": 2, "disagree": 0}, "on_each_pair's_order": {"agree": 0, "disagree": 0, "too_close_to_tell": 1}, "mean_difference": 0.0, "mean_absolute_difference_as_percent_of_the_mean_size": 6.6, "mean_absolute_difference_in_changes_between_members_as_percent_of_their_mean_size": null}}}, {"quantity": "formation energy from the elements at 0 K, with the Fermi level in mid-gap, in eV", "methods_and_checks": ["The guest comes from its element at 0 K, and any atom that it replaces returns to its own, so no compound limits their chemical potentials. The Fermi level is in the middle of HSE06's gap, and each method has its own lowest charge there. The elements have r²SCAN's structures and magnetic orders in each method, but for weak moments and moves worth under 0.05 eV, and any change that r²SCAN found in a larger supercell is added in each. Unless it's noted otherwise, the r²SCAN and rev-vdW-DF2 values are VASP's, shifted by our DFT code's difference from it on single points in r²SCAN. The HSE06 value comes from the same code and supercells as its levels, with no dispersion forces. The rev-vdW-DF2 value comes from single points in VASP on r²SCAN's structures and spins, at each charge within 0.5 eV of the lowest in r²SCAN. HSE06's and rev-vdW-DF2's formation energies haven't been checked against measurements."], "members": [{"member": "MoSi2 (P6_222)", "r²SCAN": 2.74, "rev-vdW-DF2": 2.32}, {"member": "RuSi (P2_13)", "r²SCAN": 1.97, "HSE06": 2.41, "rev-vdW-DF2": 1.79}, {"member": "Si (Fd-3m)", "r²SCAN": 1.21, "HSE06": 1.35, "rev-vdW-DF2": 1.05}], "agreement": {"margin": 0.1, "all methods": {"on_each_member's_sign": {"agree": 3, "disagree": 0}, "on_each_pair's_order": {"agree": 3, "disagree": 0}}, "rev-vdW-DF2 against r²SCAN": {"on_each_member's_sign": {"agree": 3, "disagree": 0}, "on_each_pair's_order": {"agree": 3, "disagree": 0}, "mean_difference": -0.253, "mean_absolute_difference_as_percent_of_the_mean_size": 12.8, "mean_absolute_difference_in_changes_between_members_as_percent_of_their_mean_size": 17.0}, "HSE06 against r²SCAN": {"on_each_member's_sign": {"agree": 2, "disagree": 0}, "on_each_pair's_order": {"agree": 1, "disagree": 0}, "mean_difference": 0.29, "mean_absolute_difference_as_percent_of_the_mean_size": 18.2, "mean_absolute_difference_in_changes_between_members_as_percent_of_their_mean_size": 39.5}}}]}